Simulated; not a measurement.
{"formula": "ZrCuGe2", "space_group": "P4/nmm", "property": "surface energy and work function", "of": {"face": "(0 0 1)", "termination": "half a plane of Ge, with Zr at 2.19 Å beneath it as cut"}, "method": {"name": "r²SCAN on a slab", "program": "dft", "known_error": "In our r²SCAN tests, work functions were 0.2 eV too low on average and up to 0.7 (37 faces of 16 crystals), and five elements' mean surface energies within 21% of measurement; compounds' are untested."}, "notes": ["The surface stress is rough: in our test on one face of a metal, it went from 0.8 to 1.9 N/m with the mesh and the thickness.", "The cut leaves half of one plane on each side, and a face that ends in a whole plane can have very different values.", "The cut breaks 27.9 Zr–Ge (2.89 Å) and 13.9 Ge–Ge (2.68 Å) bonds per nm², for the two new faces together.", "The slab is bare and stoichiometric. A learned potential (PET-OMat) chose its cut and starting positions, from which r²SCAN relaxed it. A reconstruction may have been missed, and no other thickness was tried."], "caution": "Some of these results are doubtful; see the notes after them.", "values": {"surface_energy_J_per_m2": 1.48, "work_function_eV": 4.88, "tensile_surface_stress_averaged_over_directions_N_per_m": 0.1, "outer_atoms_move_out_from_slab_middle_A": {"Ge": {"least": -0.61, "greatest": 0.31}}}, "structure": {"origin_choice": 2, "cell": {"a": 3.788, "c": 9.2}, "sites": [["Zr", "2c", 0.25, 0.25, 0.2624], ["Cu", "2a", 0.75, 0.25, 0], ["Ge", "2b", 0.75, 0.25, 0.5], ["Ge", "2c", 0.25, 0.25, 0.8293]], "relaxed_in": "r²SCAN", "starting_structure": "a calculated one from the Materials Project", "slab": {"atoms": 32, "thickness_A": 18.4, "surface_cell": {"a": 3.79, "b": 7.58, "gamma": 90.0}}}, "ground_state": {"method": "r²SCAN", "program": "dft", "energy_above_hull_meV_per_atom": 0, "magnetic_order": "none"}, "notes_on_the_results": {"notes": ["Relaxing forms new Ge–Ge bonds of 2.64 Å in place of severed ones.", "It moves Ge atoms by up to 1.6 Å, so the values are of a face that has rearranged, and may no longer end as it was cut.", "Another cut of this face gives 1.81 J/m², as the mean of its two sides."]}, "run_times": {"this_property": ["The learned potential PET-OMat, first guess at the structure, which DFT may not use (8 atoms): 12 s on 4 vCPUs (AMD EPYC).", "The learned potential PET-OMat, screening and relaxations of candidate slabs, 3 runs (at most 112 atoms): from 25 s (1 face) to 2.0 min (12 faces) on 16 vCPUs, summing to 2.9 min.", "r²SCAN relaxation in a fixed cell, 4 runs (cell with vacuum): from 27 s (16 atoms, 100 k-points, 4 steps) to 66 s (40 atoms, 28 k-points, 5 steps) on 16 vCPUs (AMD EPYC), summing to 3.0 min.", "r²SCAN single point, 5 runs: from 18 s (16 atoms, 225 k-points, cell with vacuum) to 67 s (40 atoms, 66 k-points, cell with vacuum) on 16 vCPUs (AMD EPYC), summing to 3.2 min.", "r²SCAN single point, 3 runs (8 atoms): from 30 s (1,800 k-points) to 2.0 min (1,848 k-points) on 4 vCPUs (AMD EPYC), summing to 3.3 min.", "Together these used 2.7 vCPU-hours.", "These runs were for 4 cuts of its faces together."]}}